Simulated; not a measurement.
{"formula": "C9H6CrO3", "space_group": "P2_1/m", "property": "point defect", "of": {"defect": "S on O's site", "site": ["O", "4f", 0.4275, 0.0631, 0.2759]}, "method": {"name": "r²SCAN+rVV10 supercell at one k-point, searched from several starting structures in PBEsol, relaxed in VASP, given its energies by single points in our DFT code, corrected for its size, and set against HSE06's band edges", "program": "VASP 6.6.1 for the supercells' structures, with our DFT code for their energies, our DFT code for the band edges and the permittivity, and pydefect 0.10.1 for the correction", "known_error": "This sort of defect wasn't checked systematically, but donors' levels deeper than 0.1 eV were 0.4 eV from measured ones on average, and anion vacancies' 0.6 eV; formation energies were 0.5 eV off for Schottky and Frenkel pairs, nearly all in halides, and a like calculation of neutral oxygen vacancies was 0.8 eV off. All those tests but the oxygen vacancies' had VASP's energies for the supercells, and not our DFT code's. The cells weren't relaxed again in our DFT code, which would usually change the energies only slightly."}, "notes": ["Charges from +2 to −2 were calculated, in a supercell of 114 atoms whose images lie 9.4 Å apart. There, at one mean-value k-point, away from Γ, VASP relaxed 16 defect structures with PBEsol, and then, with r²SCAN+rVV10, the best at each charge that the defect held. A relaxation stops, often at its first step in the second functional, once it is predicted to gain under 4 meV more in the first or 8 meV in the second, and that gain is counted. One that runs out of steps may have up to 50 meV left. The size correction (after Kumagai and Oba) uses a static permittivity of 3.6 to 3.9 by axis. Of two sites it is on the one that is lowest at a charge of 0, by 0.07 eV in PBEsol. Its other charges were started only there, and on another site its levels may differ.", "The remaining notes are on the crystal's structure and ground state.", "In a crystal of molecules, the gap in r²SCAN+rVV10 was typically 35 to 45% narrower than by G₀W₀ in our tests."], "caution": "Some of these results are doubtful; see the notes after them.", "values": {"host_band_gap_eV": 4.17, "stable_charges": [0], "further_charges_may_be_stable": true, "transition_levels": [], "formation_energy_with_fermi_level_at_valence_band_top_eV": {"+1": 1.01, "0": 0.73}, "formation_energy_with_fermi_level_in_mid_gap_eV": 0.73, "growth_for_these_energies": {"chemical_potentials_from_elements_at_0_K_eV": {"S": -0.07, "O": -2.56}, "in_equilibrium_with": ["the phases into which the crystal would decompose, in its place", "elemental C", "solid CH₄ from the Materials Project", "solid Cr(OH)₃ (structure by analogy)", "solid Cr₂S₃ from the Materials Project", "solid H₂O from the Materials Project"]}}, "structure": {"cell": {"a": 5.878, "b": 10.782, "c": 6.422, "beta": 99.8}, "sites": [["Cr", "2e", 0.1669, 0.25, 0.4828], ["H", "4f", 0.1074, 0.0187, 0.7316], ["H", "4f", 0.2559, 0.6345, 0.3968], ["H", "4f", 0.4698, 0.1351, 0.8642], ["C", "2e", 0.944, 0.25, 0.2491], ["C", "4f", 0.099, 0.6843, 0.3358], ["C", "4f", 0.1053, 0.1192, 0.7369], ["C", "4f", 0.3115, 0.1851, 0.8108], ["C", "4f", 0.3252, 0.1347, 0.3592], ["O", "2e", 0.7957, 0.25, 0.1048], ["O", "4f", 0.4275, 0.0631, 0.2759]], "relaxed_in": "r²SCAN+rVV10", "starting_structure": "a measured one from the Crystallography Open Database"}, "ground_state": {"method": "r²SCAN+rVV10", "program": "our DFT code", "energy_above_hull_meV_per_atom": 354, "magnetic_order": "none"}, "notes_on_the_results": {"notes": ["Aligned by the mean electrostatic potential, HSE06's valence-band top lies 0.40 eV below r²SCAN+rVV10's, and its conduction-band bottom 0.44 eV above r²SCAN+rVV10's, whose gap is 3.34 eV with the supercell's settings. Unless it is said below, a deep level stays put while those edges move, so its depth changes by that edge's shift.", "The formation energies and levels are from single points in our DFT code with r²SCAN+rVV10, at the same k-point, on the structures that VASP relaxed: the perfect cell's and the defect's at charges of +1, 0, −1 and −2. The elements' energies are our DFT code's too, as the chemical potentials are. The structures, the spins, the orbitals that decide which states count and the relaxation that follows a capture are VASP's. So are r²SCAN's own gap and band edges above.", "No positive state was found to be stable in the gap (though the crossing (+1/0) lies only 0.28 eV inside the valence band).", "At a charge of 0, it has 1 C at 1.57 Å, where O had 1 C at 1.16 Å, and lies 0.3 Å off the site. At a charge of −1, with one unpaired electron and 51% of the atoms' spin on two C, it has 1 C at 1.59 Å, where O had 1 C at 1.16 Å, and lies 0.3 Å off the site.", "By these energies the crystal can't form from H₂ and O₂ at 1000 K and 1 bar (−0.71 eV for H and −1.10 eV for O), so, of the growths that its competing phases allow, the one that needs the least of those gases is taken, whether or not it is the best. These energies put the crystal 354 meV per atom above its competing phases of other formulas, so it is taken as level with them, which narrows the chemical potentials' range or fixes them.", "The following capture's numbers are only for information, and aren't settled, since the energy of one of its two charges isn't. At a charge of −1 the defect can capture a hole from the valence-band top, which frees 3.98 eV. The atoms then move, by 1.5 amu^½ Å in mass-weighted distance, and give 0.40 eV to phonons, so the emission peaks at 3.57 eV. Of that relaxation, 0.11 eV is the correction for the cell's size, mostly for the ions' polarisation beyond it. The motion and its forces are only those within the cell. By the forces that set off that motion, the phonons' mean energy is 88 meV, and so the Huang–Rhys factor is 4.6. That makes the band 0.44 eV wide at half its height in the cold, and 0.46 eV at 300 K. The two states' parabolas cross 7.9 eV up, which is the classical barrier to capture without light. Any error in HSE06's gap passes into these energies.", "At a charge of −1, but for the move of the conduction-band bottom to HSE06's, electrons are bound hardly more deeply than in the perfect crystal, if at all, and may lie on the host. So that charge isn't counted. Whether a charge more negative than 0 is stable isn't known, since that turns on an energy that this method can't give.", "These numbers aren't settled, and are only for information. With the Fermi level at the valence-band top, the formation energy came out at 4.71 eV at a charge of −1 and 10.37 eV at −2. Counted from the valence-band top, the runs put the level (0/−1) at 3.98 eV.", "No growth is in equilibrium with so unstable a crystal. Its own atoms' chemical potentials are on average 0.35 eV higher than those that are used, and one element's may be many times that, which would shift the formation energies, but not the levels. The supercell's shape and volume were held, and the strain around this S reaches its images, so the formation energies may be too high or too low.", "At a charge of +1, where it isn't stable, the last carriers may be the band's own, which only so small a cell holds near the defect. An electron that might trap itself beside it wasn't sought. Only the nearest neighbours are listed, so longer bonds may be left out. In such a compound of Cr, HSE06's gap may be too wide as well as too narrow, and the levels' depths err with it. The edges' error also passes into the formation energies of charged states, and of those with a shallow or localised carrier."]}, "run_times": {"this_property": ["Our DFT code, r²SCAN single point, 2 runs (38 atoms): 7 s (36 k-points) and 11 s (108 k-points) on 16 vCPUs (AMD EPYC).", "Our DFT code, r²SCAN single point with band energies, 3 runs (38 atoms): from 8 s (36 k-points, bands at 38 k-points) to 16 s (36 k-points, bands at 87 k-points) on 16 vCPUs, summing to 35 s.", "Our DFT code, HSE06 single point with band energies (38 atoms, 20 k-points, bands at 2 k-points): 2.6 min on 16 vCPUs (Intel Xeon).", "Our DFT code, r²SCAN DFPT Γ-point phonons, permittivity and Born charges with their ground state (38 atoms, 36 k-points, further k-points of its own for the field's response): 2.1 min on 16 vCPUs (Intel Xeon).", "pydefect, finite-size charge corrections, 16 runs: 2 to 3 s each on 4 vCPUs, summing to 37 s.", "Our DFT code, r²SCAN+rVV10 single point, 5 runs (114 atoms, 1 k-point): from 28 s to 1.8 min (spin-polarised, charged cell) on 4 vCPUs (Intel Xeon), summing to 4.3 min.", "Our DFT code, r²SCAN+rVV10 single point with band energies (38 atoms, 48 k-points, bands at 4 k-points): 21 s on 4 vCPUs (Intel Xeon).", "Its runs, timed or not, include those on the perfect crystal, and any on an element, but not those behind its hull of competing phases."]}}